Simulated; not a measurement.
{"formula": "Co2Rh7", "space_group": "P-31m", "property": "magnetic ground state among collinear orders", "method": {"name": "r²SCAN", "program": "dft", "known_error": "On metals of V to Ni other than oxides and halides in our tests, it told rightly whether a magnet has a net moment or is an antiferromagnet in 82 of 96, made strong magnets' net moments 14% too large on average, and gave moments to 13 of 22 that have no magnetic order. Its competing phases and elements may have used any of our builds. Put on one zero, their energies agreed within 0.13 meV per atom in nine of ten, but about one magnetic run in fifty ended in another state."}, "notes": ["The moments are spins alone, and a site's is that within a sphere whose radius is about 0.4 of its atom's shortest bond.", "A label such as Rh1 counts that element's sites, in the structure's order.", "r²SCAN puts the magnetic metals Cr, Fe and Co too low in energy beside many of their compounds, so one that has been made can seem unstable, most of all where that element is among its competing phases.", "Plain r²SCAN's moments in the antiferromagnetic metals that we tested were about right where the measured ones are large, but 1 to 2 μB too high where those are about 2 μB or less. Plain r²SCAN also gives moments, small or large, to many metals that have no magnetic order."], "caution": "Some of these results are doubtful; see the notes after them.", "values": {"magnetic_order": "antiferromagnetic", "kind_of_order_is_decided_in_this_method": true, "net_moment_μB_per_formula_unit": 0.0, "site_moments_μB": {"Co": [2.25, -2.25], "Rh1": [0.76, -0.76], "Rh2": [0.34, -0.34]}, "list_of_orders": [{"order": "the ground state's order (spins opposed in none of the Co–Co pairs at 2.66 Å and all at 6.52 Å)", "energy_meV_per_magnetic_atom": -56}, {"order": "parallel spins", "energy_meV_per_magnetic_atom": 0}, {"order": "spins opposed in 1/3 of the Co–Co pairs at 2.66 Å and none at 6.52 Å", "energy_meV_per_magnetic_atom": 41}, {"order": "spins opposed in 1/3 of the Co–Co pairs at 2.66 Å and all at 6.52 Å", "energy_meV_per_magnetic_atom": 64}, {"order": "spins opposed in all of the Co–Co pairs at 2.66 Å and none at 6.52 Å", "energy_meV_per_magnetic_atom": 147}]}, "structure": {"cell": {"a": 4.608, "c": 6.499}, "sites": [["Co", "2c", "1/3", "2/3", 0], ["Rh", "1a", 0, 0, 0], ["Rh", "6k", 0.3346, 0, 0.3261]], "relaxed_in": "r²SCAN", "starting_structure": "a calculated one from the Alexandria database"}, "ground_state": {"method": "r²SCAN", "program": "dft", "energy_above_hull_meV_per_atom": 43}, "notes_on_the_results": {"notes": ["By their coarse meshes of k-points, the list's energies can be several meV off.", "Spins are parallel out to 5.32 Å, and opposed in all of the Co–Co pairs at 6.50 Å and in all at 7.02 Å. The spins form alternating (001) layers, 6.5 Å apart.", "This is the lowest state found from ten collinear starts. The list's distances and energies, per Co, are from rougher runs with fewer k-points, on the structure relaxed from parallel spins. With the two compared states relaxed and with the full k-points, this state lies 52 meV per Co below parallel spins. The list leaves out further states, from +125 up.", "The ground state leaves out spin–orbit coupling, which is strong on Rh, and can change or remove the moments, and with them the order and any gap."]}}